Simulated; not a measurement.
{"material": "amorphous Zr₂Al₂O₇", "defect": "P in place of Al", "method": "These results are calculated by density functional theory, in the hybrid HSE06 unless a key names another functional. The film is modelled by 6 periodic cells, with no surface, which were chosen from 8 for a low energy and a wide gap. First the learned potential PET-MAD-S 1.6 quenched them from the melt at about 60 K/ps, with springs to keep hot anions from pairing. r²SCAN then aged each by keeping whichever of over 100 local disturbances lowered it, and r²SCAN+rVV10 relaxed it to zero stress. Plain r²SCAN then relaxed its atoms once more. Each site is a random Al atom of a cell. The film only relaxes about the defect, and isn't melted or annealed with it, so an impurity that was there during growth may be bonded otherwise. Our plane-wave PAW DFT code relaxed each charge at fixed volume and spin, first in r²SCAN (500 eV) from distorted starts and from the neighbouring charges' structures, and then in HSE06 (450 eV) from the best of those, at Γ. Spin–orbit coupling and zero-point motion are left out. Charged cells have Kumagai and Oba's correction, and vertical levels that of Gake et al., both in our own code, with the film's dielectric constants from perturbation theory in r²SCAN, at Γ in one to three of its cells.", "known_error": "In our tests, mostly on vacancies, H and main-group guests in oxides and nitrides, a site's thermodynamic level in HSE06 moved by 0.05 eV in VASP at the same structures (root mean square), by 0.2 in a cell four times as large, and by 0.2 with 60% more starts, which moved a mean of six sites by 0.1. Most hardly moved, and a few by 1 eV or more. Those starts moved HSE06's vertical levels by 0.4 eV, and formation energies in both HSE06 and r²SCAN by 0.2, apart from two sites in Si₃N₄. Where we compared them, HSE06's gaps of such cells lay from about 1.5 eV under measured ones (SiO₂ and AlN) to about 1 over (Nb₂O₅), so whether a level near an edge is in a real film's gap isn't settled.", "check_against_measurements": "In HSE06, eleven vertical levels in amorphous oxides were 0.9 eV from measured absorption, photoemission and detrapping energies (root mean square), which misses our bar of 0.6, though an absorption also has the attraction that these leave out. The error in a change was 1.2 eV, against 2.1 for predicting none. HSE06's thermodynamic levels in two silicate glasses failed against redox potentials in melts: under 80% of pairs were in order, and changes were worse than predicting none. A melt compensates each charge and these cells don't, and the errors follow the defect's charge, by about 1 eV for each unit.", "definitions": "A level is the Fermi level at which two relaxed charges are equal in energy, whatever barrier lies between them. A vertical level keeps the atoms of its first charge, and has no attraction between electron and hole. Each method's edges are its own highest filled and lowest empty levels of the same cell with nothing added. They can be tail states, and they and the film's own traps can lie on the miscoordinated atoms that a fast quench leaves. U is the level at which a charge gains an electron less that at which it loses one. It is given only at sites where every carrier is on or beside the defect, and the spin on the P changes in both steps with no bond between anions made or broken, so its mean needn't be the difference of the mean levels. A carrier counts as spread if under about half of it lies in a sphere of 15 atoms' volume. So small a cell can't hold a shallow, hydrogen-like state. A state with no unpaired electron is spin-restricted. Each method has its own state of each charge, which is the lowest that it found, except that one with a spread carrier has to be 0.7 eV lower to count, and one with a carrier trapped elsewhere 0.5 eV. Charges that weren't tried can be lower, as the film itself can trap further carriers. A bond is any contact within 0.45 Å of the covalent radii's sum that no third atom bridges at over 80°. Formation energies have the Fermi level at the method's own valence edge, and exchange atoms with black P and fcc Al. They leave out what the glass itself gained, where undoing the defect shows a gain. If the P held all the change, its formal valence would be the charge plus 3.", "charges_tried": ["+2", "+1", "0", "−1"], "sites": 6, "levels": [{"charges": "+2/+1", "above_valence_edge_in_hse06_ev": {"mean": 4.28, "standard_deviation": 0.26, "sites": 6}, "below_conduction_edge_in_hse06_ev": {"mean": 0.99, "standard_deviation": 0.3, "sites": 6}, "above_valence_edge_by_site_in_hse06_ev": [4.5, 4.51, 4.51, 3.92, 4.17, 4.08], "above_valence_edge_where_all_carriers_are_on_or_beside_the_defect_in_hse06_ev": {"mean": 4.2, "standard_deviation": 0.3, "sites": 3}, "above_valence_edge_in_r2scan_ev": {"mean": 3.37, "standard_deviation": 0.25, "sites": 6}, "notes_on_hse06": ["At 3 of the 6 sites a carrier lies mainly on the film's atoms beyond the defect's first neighbours at charge +1, in a trap that the film has anyway or that the defect made."]}, {"charges": "+1/0", "above_valence_edge_in_hse06_ev": {"mean": 2.97, "standard_deviation": 0.56, "sites": 6}, "below_conduction_edge_in_hse06_ev": {"mean": 2.31, "standard_deviation": 0.37, "sites": 6}, "above_valence_edge_by_site_in_hse06_ev": [3.59, 3.08, 2.77, 2.93, 2.0, 3.43], "above_valence_edge_where_all_carriers_are_on_or_beside_the_defect_in_hse06_ev": {"mean": 2.57, "standard_deviation": 0.5, "sites": 3}, "above_valence_edge_in_r2scan_ev": {"mean": 2.16, "standard_deviation": 0.53, "sites": 6}, "notes_on_hse06": ["At 3 of the 6 sites a carrier lies mainly on the film's atoms beyond the defect's first neighbours at charge +1, in a trap that the film has anyway or that the defect made."]}, {"charges": "0/−1", "above_valence_edge_in_hse06_ev": {"mean": 4.48, "standard_deviation": 0.43, "sites": 6}, "below_conduction_edge_in_hse06_ev": {"mean": 0.79, "standard_deviation": 0.32, "sites": 6}, "above_valence_edge_by_site_in_hse06_ev": [5.16, 4.7, 4.22, 4.65, 4.01, 4.15], "above_valence_edge_where_all_carriers_are_on_or_beside_the_defect_in_hse06_ev": {"mean": 4.44, "standard_deviation": 0.47, "sites": 5}, "above_valence_edge_in_r2scan_ev": {"mean": 3.61, "standard_deviation": 0.35, "sites": 6}, "notes_on_hse06": ["At 2 of the 6 sites the spin changes on the atoms beside the P, and hardly on the P itself.", "At 1 of the 6 sites a carrier lies mainly on the film's atoms beyond the defect's first neighbours at charge −1, in a trap that the film has anyway or that the defect made."]}, {"charges": "+2/0", "above_valence_edge_in_hse06_ev": {"mean": 3.62, "standard_deviation": 0.33, "sites": 6}, "below_conduction_edge_in_hse06_ev": {"mean": 1.65, "standard_deviation": 0.17, "sites": 6}, "above_valence_edge_by_site_in_hse06_ev": [4.04, 3.8, 3.64, 3.42, 3.08, 3.75], "above_valence_edge_in_r2scan_ev": {"mean": 2.76, "standard_deviation": 0.32, "sites": 6}}], "vertical_levels": [{"from_charge": "+1", "to_charge": "+2", "above_valence_edge_in_hse06_ev": {"mean": 0.87, "standard_deviation": 0.7, "sites": 3}, "below_conduction_edge_in_hse06_ev": {"mean": 4.2, "standard_deviation": 0.64, "sites": 3}, "above_valence_edge_by_site_in_hse06_ev": [null, null, 1.49, 1.01, 0.12, null], "notes_on_hse06": ["At 3 of the 6 sites there is no value, as a carrier lay away from the defect, the orbital nearest the gap wasn't the defect's, the changed state wasn't found on it, or a calculation failed. The mean leaves such sites out."]}, {"from_charge": "+1", "to_charge": "0", "above_valence_edge_in_hse06_ev": {"mean": 4.65, "standard_deviation": 0.48, "sites": 3}, "below_conduction_edge_in_hse06_ev": {"mean": 0.42, "standard_deviation": 0.41, "sites": 3}, "above_valence_edge_by_site_in_hse06_ev": [null, null, 4.98, 4.87, 4.1, null], "notes_on_hse06": ["At 3 of the 6 sites there is no value, as a carrier lay away from the defect, the orbital nearest the gap wasn't the defect's, the changed state wasn't found on it, or a calculation failed. The mean leaves such sites out."]}, {"from_charge": "0", "to_charge": "+1", "above_valence_edge_in_hse06_ev": {"mean": 0.53, "standard_deviation": 0.38, "sites": 6}, "below_conduction_edge_in_hse06_ev": {"mean": 4.74, "standard_deviation": 0.43, "sites": 6}, "above_valence_edge_by_site_in_hse06_ev": [0.74, 0.65, 0.64, 1.01, 0.18, -0.02], "notes_on_hse06": ["At 1 of the 6 sites it lies within the valence band."]}, {"from_charge": "−1", "to_charge": "0", "above_valence_edge_in_hse06_ev": {"mean": 2.67, "standard_deviation": 0.62, "sites": 5}, "below_conduction_edge_in_hse06_ev": {"mean": 2.56, "standard_deviation": 0.41, "sites": 5}, "above_valence_edge_by_site_in_hse06_ev": [3.57, null, 1.98, 2.52, 2.31, 2.98], "notes_on_hse06": ["At 1 of the 6 sites there is no value, as a carrier lay away from the defect, the orbital nearest the gap wasn't the defect's, the changed state wasn't found on it, or a calculation failed. The mean leaves such sites out."]}], "u_by_charge_in_hse06_ev": {"+1": {"mean": -1.63, "standard_deviation": 0.6, "sites": 3}, "0": {"mean": 1.73, "standard_deviation": 0.28, "sites": 3}}, "states_in_hse06": [{"charge": "+2", "sites_where_it_is_the_lowest_of_the_charges_tried_somewhere_in_the_gap": 6, "sites_by_unpaired_electrons": {"0": 6}, "bonds_of_the_added_P": {"O": {"mean_number": 4.2, "mean_length_angstrom": 1.57}}, "formation_energy_in_r2scan_ev": {"mean": -0.75, "standard_deviation": 0.83, "sites": 6}}, {"charge": "+1", "sites_by_where_its_carriers_lie": {"some trapped elsewhere in the film": 3, "on or beside the defect": 3}, "sites_where_it_is_the_lowest_of_the_charges_tried_somewhere_in_the_gap": 0, "sites_by_unpaired_electrons": {"1": 6}, "sites_by_element_with_most_spin": {"Zr": 3, "P": 3}, "the_guests_spin_and_bonds_are_of": "the 3 of these sites with no carrier elsewhere", "spin_on_the_added_P_where_the_state_has_unpaired_electrons": {"mean": 0.51, "standard_deviation": 0.06, "sites": 3}, "bonds_of_the_added_P": {"O": {"mean_number": 4.0, "mean_length_angstrom": 1.67}}, "formation_energy_in_r2scan_ev": {"mean": 2.62, "standard_deviation": 0.67, "sites": 6}}, {"charge": "0", "sites_by_where_its_carriers_lie": {"on or beside the defect": 6}, "sites_where_it_is_the_lowest_of_the_charges_tried_somewhere_in_the_gap": 6, "sites_by_unpaired_electrons": {"0": 6}, "bonds_of_the_added_P": {"O": {"mean_number": 3.0, "mean_length_angstrom": 1.63}, "Zr": {"mean_number": 0.3, "mean_length_angstrom": 3.1}}, "formation_energy_in_r2scan_ev": {"mean": 4.78, "standard_deviation": 0.51, "sites": 6}}, {"charge": "−1", "sites_by_where_its_carriers_lie": {"on or beside the defect": 5, "some trapped elsewhere in the film": 1}, "sites_where_it_is_the_lowest_of_the_charges_tried_somewhere_in_the_gap": 6, "sites_by_unpaired_electrons": {"1": 6}, "sites_by_element_with_most_spin": {"Zr": 3, "P": 3}, "the_guests_spin_and_bonds_are_of": "the 5 of these sites with no carrier elsewhere", "spin_on_the_added_P_where_the_state_has_unpaired_electrons": {"mean": 0.38, "standard_deviation": 0.3, "sites": 5}, "bonds_of_the_added_P": {"O": {"mean_number": 2.4, "mean_length_angstrom": 1.62}, "Zr": {"mean_number": 0.8, "mean_length_angstrom": 2.88}}, "formation_energy_in_r2scan_ev": {"mean": 8.39, "standard_deviation": 0.63, "sites": 6}}], "film": {"cells": 6, "atoms_in_a_cell": {"Al": 20, "O": 70, "Zr": 20}, "atoms_of_all_its_cells_by_number_of_bonds_in_r2scan": {"Al": {"4": 47, "5": 56, "6": 17}, "O": {"2": 7, "3": 295, "4": 111, "5": 7}, "Zr": {"5": 6, "6": 38, "7": 58, "8": 18}}, "density_in_r2scan_rvv10_g_per_cm3": 4.6, "static_dielectric_constant_in_r2scan": 15.85, "electronic_dielectric_constant_in_r2scan": 3.96, "gap_in_hse06_ev": 5.27, "gap_in_r2scan_ev": 4.08, "cells_found_to_trap_one_hole_stably_with_nothing_added_in_hse06": "6 of 6", "level_of_that_hole_above_valence_edge_in_hse06_ev": {"mean": 0.92, "standard_deviation": 0.11, "sites": 6}, "cells_found_to_trap_one_electron_stably_with_nothing_added_in_hse06": "6 of 6", "level_of_that_electron_above_valence_edge_in_hse06_ev": {"mean": 4.69, "standard_deviation": 0.18, "sites": 6}}, "run_times": ["a batch of r²SCAN relaxations in our DFT code, 147 runs (110 atoms): 10 to 1,022 s each on 16 vCPUs (AMD EPYC).", "a batch of HSE06 relaxations in our DFT code, 41 runs (110 atoms): 32 to 564 s each on 16 vCPUs (AMD EPYC).", "a batch of HSE06 single points in our DFT code, 6 runs (110 atoms): 53 to 228 s each on 16 vCPUs (AMD EPYC)."]}